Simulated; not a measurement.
{"formula": "Ti4MnPd", "space_group": "P4/mmm", "property": "magnetocrystalline anisotropy and orbital moments", "method": {"name": "r²SCAN with spin–orbit coupling, in the projected form, by second variation, summed by tetrahedra", "program": "dft", "known_error": "On 20 ferromagnetic metals in our tests, given their measured structures and orders, it had the measured easy direction for 16 and the anisotropy constant within a factor of two for 10, but another order can reverse its sign. r²SCAN has no unique form for spins that can tilt. On 60 random magnets with small cells, in the DFT code but with smearing, older PAW data and coarser k-meshes, the spin–orbit part in its multicollinear form, which we trust less, differed from the projected form's by a median of 21%, and had the other sign for 6. In the projected form, second variation came within 10% of self-consistent runs for 56 of the 58 of those that had both."}, "notes": ["The anisotropy is for 0 K, and includes the dipolar energy. We haven't tested the orbital moments against measurements.", "An element's sites are numbered as they come in the structure.", "The remaining notes are on the crystal's structure and ground state.", "r²SCAN can give a metal moments that are too large, or that the real one lacks, and can choose the wrong order."], "structure": {"cell": {"a": 3.124, "c": 9.611}, "sites": [["Ti", "2g", 0, 0, 0.3321], ["Ti", "2h", 0.5, 0.5, 0.1542], ["Mn", "1a", 0, 0, 0], ["Pd", "1d", 0.5, 0.5, 0.5]], "relaxed_in": "r²SCAN", "starting_structure": "a calculated one from the Alexandria database"}, "values": {"anisotropy_constant_MJ_per_m3": 0.0061, "anisotropy_energy_meV_per_magnetic_atom": 0.0036, "easy_axis": "c", "direction_is_clear_of_the_k_point_error": false, "orbital_moments_μB": {"spins along c": {"Ti2": -0.005, "Mn": 0.012}, "spins along a": {"Ti2": -0.005, "Mn": 0.011}}}, "ground_state": {"method": "r²SCAN", "program": "dft", "energy_above_hull_meV_per_atom": 45, "magnetic_order": "antiferromagnetic"}, "notes_on_the_results": {"notes": ["In the calculated order, spins are parallel out to 9.37 Å, and opposed in all of the Mn–Mn pairs at 9.61 Å and in none at 9.88 Å. The real crystal's pattern can be another.", "Spin–orbit coupling is added to the collinear state by second variation. In r²SCAN the spin moments within atomic spheres are Ti1 ±0.16, Ti2 ±0.50, Mn ±2.80 μB. The magnetic atoms are taken to be those of Mn.", "The easy axis comes out as c. Spins at right angles to it, along a, cost 0.0036 meV per magnetic atom more, so K = 0.0061 MJ/m³, to within about 0.0116 from the k-points and how they are summed. K is too near its error, so which direction is easier isn't settled.", "In meV per magnetic atom, the energy along a less that along c is made of +0.045 from spin–orbit coupling in second variation with smearing, +0.001 from removing the smearing and −0.043 from the dipolar fields between the atoms (without a sample's shape). Half the change in each element's spin–orbit energy is Ti −0.011, Mn +0.030, Pd +0.026. That splits what two elements cause together equally between them, and would add up to the first part if second order were exact.", "Orbital moments are means over a site's atoms, projected on orthogonalised (Löwdin) atomic orbitals, in second variation, and positive where parallel to the atom's spin.", "The dipolar part is summed over the spin density of the run without spin–orbit coupling. It leaves out each atom's field on itself, taking an atom to be all the points that lie nearest to it. With touching spheres as the atoms, it would be −0.040 meV per magnetic atom, in place of −0.043.", "In its projected form, r²SCAN sees the spin density only along the direction that is being tested, so a tilt of the spins away from that direction has no exchange field.", "The finest k-mesh has 1,568 points. The directions' energies are summed on it by tetrahedra, which have no smearing but converge more slowly with the k-mesh. The density, the spin and orbital moments and the elements' shares have a Gaussian smearing of 0.1 eV. The PAW data and the cutoff, of 528 eV, are the defaults of the DFT code."]}, "run_times": {"this_property": ["r²SCAN single point (12 atoms, 196 k-points, spin-polarised): 49 s on 4 vCPUs (Intel Xeon).", "NumPy and SciPy, dipolar sum over the spin density: 15 s on 4 vCPUs (Intel Xeon).", "r²SCAN single point with force-theorem magnetic anisotropy, continued from the converged state, 2 runs (12 atoms, 196 k-points, spin-polarised): 2.4 min and 9.1 min (1,568-point k-mesh for the non-self-consistent bands) on 4 vCPUs (Intel Xeon).", "Together these used 50 vCPU-minutes."]}}